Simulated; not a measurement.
{"formula": "PtCuAg2", "space_group": "Pmm2", "property": "electric field gradients and quadrupole couplings", "method": {"name": "r²SCAN", "program": "dft", "known_error": "These runs use's own PAW data, which differ from the ground state's."}, "notes": ["The gradients are for atoms at rest. Vzz is the tensor's principal value of largest size. A coupling is the size of eQVzz/h, for the isotope's tabulated quadrupole moment Q (Stone, IAEA, INDC(NDS)-0833, 2021). A site's number counts its element's sites in the structure's order.", "Spin–orbit coupling is left out, which can move the gradients at and beside Pt. In our tests it moved some heavy elements' by next to nothing, and Bi's in Bi₂Se₃ by over half.", "We haven't compared a gradient at Pt with measurement, so the known error doesn't cover it."], "caution": "Some of these results are doubtful; see the notes after them.", "structure": {"cell": {"a": 2.832, "b": 3.749, "c": 5.788}, "sites": [["Pt", "1a", 0, 0, 0], ["Cu", "1d", 0.5, 0.5, 0.2121], ["Ag", "1a", 0, 0, 0.4698], ["Ag", "1d", 0.5, 0.5, 0.7339]], "relaxed_in": "r²SCAN", "starting_structure": "a calculated one from the Alexandria database"}, "values": {"sites": {"Pt": {"Vzz_1e21_V_per_m2": -8.94, "asymmetry": 0.3, "Vzz_axis": "along a (towards a neighbouring Pt)"}, "Cu": {"Vzz_1e21_V_per_m2": -1.75, "asymmetry": 0.83, "isotope": "63Cu", "quadrupole_coupling_size_MHz": 9.3, "highest_NQR_line_MHz": 5.16}, "Ag1": {"Vzz_1e21_V_per_m2": -5.13, "asymmetry": 0.25}, "Ag2": {"Vzz_1e21_V_per_m2": 1.8, "asymmetry": 0.96}}}, "ground_state": {"method": "r²SCAN", "program": "dft", "energy_above_hull_meV_per_atom": 83, "magnetic_order": "none"}, "notes_on_the_results": {"notes": ["By Löwdin's projections in the DFT code, Pt's d orbitals hold 9.29 electrons, and dxy + dx²−y² − (dxz + dyz)/2 − dz² is +0.07, with z along the axis of Vzz. These counts move charge from anions to cations, so they compare only between sites with like neighbours, and to about 0.03 electron. A positive imbalance makes Vzz more positive, but uneven p orbitals, which aren't counted, often outweigh it.", "The gradient at Pt is what is left of large parts that cancel.", "At Cu, Ag1 and Ag2, a coarser mesh of k-points may change the gradient by up to a quarter, or by 0.04 × 10²¹ V/m² where it is small.", "Where the asymmetry is near 1, Vzz's sign and axis say little."]}, "run_times": {"this_property": ["r²SCAN single point with electric field gradients (4 atoms, 16,240 k-points): 78 s on 16 vCPUs (Intel Xeon).", "r²SCAN single point with electric field gradients on a coarser k-mesh as a check (4 atoms, 6,300 k-points): 1.9 min on 4 vCPUs (Intel Xeon).", "r²SCAN single point (4 atoms, 3,328 k-points): 85 s on 4 vCPUs (Intel Xeon).", "Together these used 34 vCPU-minutes."]}}